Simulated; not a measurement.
{"formula": "KGaF4", "space_group": "Pnma", "property": "effective masses", "method": {"name": "r²SCAN without spin–orbit coupling or phonons, as the bare bands' conductivity masses, averaged over each edge's carriers at 300 K", "program": "The DFT code and BoltzTraP2 26.3.1", "known_error": "We have no test on bands as narrow as its holes', whose masses depend strongly on the functional, and whose real carriers often hop as small polarons, while in our tests the electrons' masses of 12 semiconductors were 8% off HSE06's."}, "notes": ["A carrier's mass is the harmonic mean over directions.", "The distance to the next band is the least at one k-point, among the states within 0.1 eV of the edge.", "Coordinates of k are in the reciprocal axes of the conventional cell.", "The remaining notes are on the crystal's structure and ground state.", "The gap of a halide in r²SCAN is typically 25 to 35% too narrow, by our tests."], "values": {"electron_mass_mₑ": 0.6, "electron_masses_by_direction_mₑ": {"along c": 0.54, "along b": 0.56, "along a": 0.7}, "electron_density_of_states_mass_mₑ": 0.59, "effective_density_of_conduction_states_at_300_K_per_cm3": 1.1e+19, "conduction_bottom_at": "Γ", "distance_to_the_next_conduction_band_eV": 0.52, "hole_mass_mₑ": 8.6, "hole_masses_by_direction_mₑ": {"along c": 3.5, "along a": 22, "along b": 47}, "hole_density_of_states_mass_mₑ": 15, "effective_density_of_valence_states_at_300_K_per_cm3": 1.4e+21, "valence_top_at": "zone-boundary point k = (0.5, 0, 0)", "distance_to_the_next_valence_band_eV": 0.0}, "structure": {"cell": {"a": 12.185, "b": 7.47, "c": 7.631}, "sites": [["K", "4c", 0.0133, 0.25, 0.1244], ["K", "4c", 0.0289, 0.25, 0.6259], ["Ga", "8d", 0.248, 0.5009, 0.3751], ["F", "4c", 0.2811, 0.25, 0.3348], ["F", "4c", 0.2867, 0.25, 0.9158], ["F", "8d", 0.1003, 0.0432, 0.3641], ["F", "8d", 0.1046, 0.0462, 0.8865], ["F", "8d", 0.2448, 0.0451, 0.6251]], "relaxed_in": "r²SCAN", "starting_structure": "a measured one from the Crystallography Open Database"}, "ground_state": {"method": "r²SCAN", "program": "dft", "energy_above_hull_meV_per_atom": 0, "magnetic_order": "none"}, "notes_on_the_results": {"notes": ["The valence band comes within 0.02 eV of its top at Γ too.", "Two bands meet at the valence top, to within 5 meV."]}, "run_times": {"this_property": ["r²SCAN single point with band energies, 6 runs (48 atoms, 18 k-points): from 15 s (bands at 12 k-points) to 1.9 min (bands at 245 k-points) on 16 vCPUs, summing to 6.0 min.", "r²SCAN single point with band energies (48 atoms, 18 k-points, bands at 1 k-point): 31 s on 4 vCPUs (Intel Xeon).", "BoltzTraP2, band interpolation and Boltzmann transport (48 atoms, 28 bands, 380 irreducible k-points): 12 s on 4 vCPUs (AMD EPYC).", "Together these used 99 vCPU-minutes."]}}